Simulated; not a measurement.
{"material": "FeAl on GaP(110)", "family": "semiconductors under one contact", "design": {"semiconductor": "GaP", "face": "(110)", "contact": "FeAl"}, "method": "Our DFT code. The contact is strained by up to 7% to fit the semiconductor's face, in up to eight orientations. For each, the learned potential PET-MAD searches where the two crystals end and how their outer atoms lie. Cells are ranked by its interface energy plus its energy for straining 1 nm of the contact. The lowest four, of those within 0.4 J/m² of the lowest, are relaxed in r²SCAN with PAW at 480 eV. Each alternates semiconductor and contact, with no vacuum and two interfaces, which are searched separately. Unless the face is polar, its barrier is the mean of the two. The electrostatic potential in the semiconductor's middle places the bulk's HSE06 band edges against r²SCAN's Fermi level, and the result is the mean over the cells. A cell's k-mesh is shifted to leave out the zone's centre and its other high-symmetry points, so that r²SCAN's narrow gap holds the Fermi level back less. VASP supplied the edges' small steps from the k-mesh to the true extrema, and the valence edge's rise by spin–orbit coupling.", "check_against_measurements": {"summary": "The calculated electron barriers were compared with 84 published values, for cleanly laid metals and a few silicides on 16 semiconductors, and their difference between two semiconductors under one contact was 0.42 eV off (root mean square), or 0.38 eV without two partly finished cases. Diamond, SiC, GaN and ZnO were then set aside, as their barriers had been 0.6 to 1.2 eV off in separate checks of changing the contact, and on the other eleven it was 0.30 eV off, against 0.58 eV for predicting none, with barriers that were 0.16 eV too low on average, and nearly 0.4 eV on ZnS, ZnTe and CdTe. The difference between two contacts on one III–V crystal was worse than predicting none, and so was that between two nitrides or other such compounds on Si or Ge. On Ge, counting a later comparison, six of the seven contacts that were calculated under 0.35 eV measure 0.49 to 0.60. The ordered alloys, InAs, GaSb, AlSb, AlP, BP, BAs, BeTe, CdSe, the polar faces of CdS, compound contacts on any of these but Si and Ge, hole barriers, interface energies and the effect of changing the face are unchecked.", "properties": {"electron barrier": {"bar": "missed, with an error in a change of 0.42 eV, against a bar of 0.40 and 1.50 for predicting no change, once two partly finished cases are counted", "least_change_taken_as_resolved": "0.45 eV"}}, "failed": {"a barrier's change between two contacts on one III–V crystal": "an error in a change of 0.22 eV, against a bar of 0.40 and 0.17 for predicting no change", "a barrier's change between two nitrides or other such compounds on Si or Ge": "an error in a change of 0.36 eV, against a bar of 0.40 and 0.26 for predicting no change"}}, "no_result": "2 of its 2 cells gave no result, as their electrons didn't reach self-consistency, their distances or energies were impossible, or their runs were lost.", "run_times": ["structure search with the learned potential PET-MAD, 6 runs (102 to 252 atoms): 419 to 1,310 s each on 16 vCPUs (AMD EPYC, Intel Xeon).", "r²SCAN relaxation in our DFT code, with no result: 9,907 s on 16 vCPUs (AMD EPYC).", "r²SCAN relaxation in our DFT code (102 atoms): 4,468 s on 16 vCPUs (AMD EPYC).", "a step, with no result: 3,975 s on 16 vCPUs (AMD EPYC)."]}